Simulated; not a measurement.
{"formula": "Na2NiHfO4", "space_group": "P2/m", "property": "refractive index and optical absorption", "method": {"name": "r²SCAN+U by independent particles, moved to HSE06's gap, without excitons, local fields, phonons or spin–orbit coupling", "program": "dft", "known_error": "We have no test on magnets, and in our tests on 54 other crystals with direct gaps over 1.2 eV, it missed the refractive index measured below the gap by 3% on average."}, "notes": ["In a magnet one shift for all transitions is crude, and those within an ion's own shell, which colour many such crystals, are missing.", "The onsets share the error of HSE06's gap. In our tests on 44 magnetic insulators of 3d metals, HSE06 missed the measured gap, mostly an edge of absorption, by 0.7 eV on average, and was usually too wide.", "The remaining notes are on the crystal's structure and ground state.", "In our tests on oxides of divalent Mn or Ni, the gap in r²SCAN with a U was mostly too narrow, by up to 1.8 eV.", "r²SCAN+U can choose the wrong magnetic order, or give one to a crystal that really has none."], "values": {"refractive_index_at_long_wavelengths": 1.87, "electronic_permittivity": 3.51, "refractive_index_at_589_nm": 1.9, "refractive_index_at_589_nm_by_polarisation": {"nearly perpendicular to the ab plane": 1.83, "along b": 1.94, "at 8° from a": 1.94}, "birefringence_at_long_wavelengths": 0.104, "birefringence_at_589_nm": 0.114, "abbe_number": 40, "onset_of_direct_absorption_at_1_per_μm_eV": 5.21, "onset_above_band_gap_eV": 0.36, "onset_of_direct_absorption_at_10_per_μm_eV": 5.42, "direct_absorption_at_589_nm_per_μm": 0, "efficiency_of_an_ideal_solar_cell_0.5_μm_thick_by_direct_absorption_percent": 0.0}, "structure": {"cell": {"a": 5.322, "b": 3.15, "c": 5.709, "beta": 108.62}, "sites": [["Na", "1a", 0, 0, 0], ["Na", "1e", 0.5, 0.5, 0], ["Ni", "1f", 0, 0.5, 0.5], ["Hf", "1g", 0.5, 0, 0.5], ["O", "2m", 0.2408, 0, 0.7046], ["O", "2n", 0.2744, 0.5, 0.2889]], "relaxed_in": "r²SCAN+U (U = 2.4 eV on Ni)", "starting_structure": "a calculated one from the Alexandria database"}, "ground_state": {"method": "r²SCAN+U", "program": "dft", "energy_above_hull_meV_per_atom": 40, "magnetic_order": "antiferromagnetic"}, "notes_on_the_results": {"notes": ["Every transition is moved up by 1.12 eV, which makes the least direct gap 4.87 eV, as in HSE06. That is also its band gap, to within 0.02 eV.", "The transition across r²SCAN+U's least direct gap is weak: its Kane energy 2|p|²/m is 0.02 eV, as a mean over polarisations. The first transition at that point whose mean Kane energy is 1 eV or more lies 1.51 eV higher.", "Direct absorption that is under 1 per μm, but can still matter in a thick piece, begins at the least direct gap of 4.87 eV.", "Some polarisation reaches 1 per μm at 5.05 eV, and at 5.40 eV all of them do, a spread of 0.35 eV. The first polarisation lies at 12° from a and the last nearly perpendicular to the ab plane, 85° apart.", "Up to 12 eV, the mean ε₂, smoothed by 0.1 eV, has peaks of 3.9 at 8.5 eV and 3.3 at 11.0 eV."]}, "run_times": {"this_property": ["HSE06 single point with band energies (16 atoms, 32 k-points, bands at 7 k-points, spin-polarised): 40 s on 16 vCPUs (Intel Xeon).", "r²SCAN+U single point with independent-particle optics (16 atoms, 210 k-points, 105-point k-mesh for the optics, 149 bands, k·p interpolation between the k-points, spin-polarised): 1.8 min on 16 vCPUs (Intel Xeon).", "r²SCAN+U single point with independent-particle optics (16 atoms, 210 k-points, 1 k-point for the optics, 46 empty bands, spin-polarised): 23 s on 16 vCPUs (AMD EPYC).", "Together these used 46 vCPU-minutes."]}}